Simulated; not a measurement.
{"series": "HCl* → Cl* + H* on TaSi₂(10-12)", "what_changes": "the layer that covers the face", "about": "These values are gathered from the members' own records, and the series may have further members that aren't given here. A pair of members is compared in the methods that have both. The methods disagree on it if two put it in opposite orders, each by more than any stated margin, and it's otherwise too close to tell if one is within that margin. Signs are counted likewise. A percentage is null where the mean size is within the margin. Agreement between methods doesn't show that they're right.", "quantities": [{"quantity": "the top above the free molecule, in eV", "methods_and_checks": ["Plane-wave PAW DFT. rev-vdW-DF2 made the structures and vibrations, from starts that learned potentials proposed, and r²SCAN+rVV10, optB88-vdW and RPBE are single points on those structures. optB88-vdW is close kin to rev-vdW-DF2, so their agreement shows little. RPBE has no dispersion, so it binds large fragments too weakly, to the slab and to each other. A star marks what is adsorbed. Energies are electronic, with no zero-point energy unless they say so. PET-MAD ran with D3 dispersion. A covered cell keeps its whole layer, and no barrier to getting through that is counted. Against 15 barriers of small molecules on Ru, Rh, Ir and NiAl, derived from measurements (three are those of functionals that match molecular beams, one of them RPBE), the mean absolute error was 0.41 eV (46% of the mean size) in rev-vdW-DF2, 0.50 (55%) in r²SCAN+rVV10, 0.35 (39%) in optB88-vdW and 0.16 (18%) in RPBE. On average rev-vdW-DF2 put the 7 from the gas 0.56 eV (77%) too low, the 5 splittings on the surface 0.29 eV (31%) too low and the 3 recombinations 0.28 eV (22%) too high. In rev-vdW-DF2, 29 differences between them of over 0.2 eV (0.87 on average) were 58% off, and 86% had the right sign. So rev-vdW-DF2 missed our pass mark (0.2 eV and 25%, with differences under 50% off and 85% right in sign). RPBE met it. Trends between faces are barely tested. No measured case had a halogen, a precursor or a large ligand, or was on Mo or a silicide. That check is of clean faces. Among spectators only two values were checked, water's binding among O on Ru and CO's barrier to burning among O on Rh (with 0.44 of a layer, against the measured 0.5), and the mean absolute error was 0.18 eV (20% of the mean size) in rev-vdW-DF2, 0.33 (37%) in r²SCAN+rVV10, 0.18 (21%) in optB88-vdW and 0.27 (30%) in RPBE. These are too few for a pass."], "members": [{"member": "none", "rev-vdW-DF2": -0.15, "r²SCAN+rVV10": -0.16, "optB88-vdW": -0.16, "RPBE": 0.19}, {"member": "Cl*, 8 in the cell, or 5.2 a nm²", "note": "Its own record lists doubts.", "rev-vdW-DF2": -0.03, "r²SCAN+rVV10": -0.01, "optB88-vdW": -0.05, "RPBE": 0.41}, {"member": "Si*, 9 in the cell, or 5.9 a nm²", "note": "Its own record lists doubts.", "rev-vdW-DF2": -0.19, "r²SCAN+rVV10": -0.16, "optB88-vdW": -0.2, "RPBE": 0.2}, {"member": "Cl*, 14 in the cell, or 9.2 a nm²", "note": "Its own record lists doubts. ", "rev-vdW-DF2": 1.04, "r²SCAN+rVV10": 1.02, "optB88-vdW": 1.13, "RPBE": 2.0}], "agreement": {"margin": 0.05, "all methods but RPBE": {"on_each_member's_sign": {"agree": 3, "disagree": 0, "too_close_to_tell": 1}, "on_each_pair's_order": {"agree": 5, "disagree": 0, "too_close_to_tell": 1}}, "all methods": {"on_each_member's_sign": {"agree": 1, "disagree": 2, "too_close_to_tell": 1}, "on_each_pair's_order": {"agree": 5, "disagree": 0, "too_close_to_tell": 1}}, "r²SCAN+rVV10 against rev-vdW-DF2": {"on_each_member's_sign": {"agree": 3, "disagree": 0, "too_close_to_tell": 1}, "on_each_pair's_order": {"agree": 5, "disagree": 0, "too_close_to_tell": 1}, "mean_difference": 0.005, "mean_absolute_difference_as_percent_of_the_mean_size": 5.7, "mean_absolute_difference_in_changes_between_members_as_percent_of_their_mean_size": 4.7}, "optB88-vdW against rev-vdW-DF2": {"on_each_member's_sign": {"agree": 3, "disagree": 0, "too_close_to_tell": 1}, "on_each_pair's_order": {"agree": 5, "disagree": 0, "too_close_to_tell": 1}, "mean_difference": 0.0125, "mean_absolute_difference_as_percent_of_the_mean_size": 9.2, "mean_absolute_difference_in_changes_between_members_as_percent_of_their_mean_size": 8.7}, "RPBE against rev-vdW-DF2": {"on_each_member's_sign": {"agree": 1, "disagree": 2, "too_close_to_tell": 1}, "on_each_pair's_order": {"agree": 5, "disagree": 0, "too_close_to_tell": 1}, "mean_difference": 0.532, "mean_absolute_difference_as_percent_of_the_mean_size": 151.1, "mean_absolute_difference_in_changes_between_members_as_percent_of_their_mean_size": 50.1}}}]}